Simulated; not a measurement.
{"formula": "CuZn5", "space_group": "Pmma", "property": "orbital make-up of the electronic states", "method": {"name": "r²SCAN, with Löwdin's projections of the states", "program": "our DFT code", "known_error": "In our tests on 61 crystals, our DFT code and VASP agreed within 0.05 eV on a centre and 1 point on a share nine times in ten, but another choice of orbitals often changes a share by 10 to 60% of itself, and typically moves a centre by 0.1 eV, or by 0.3 for an early metal's d and 0.7 for a metal's p."}, "notes": ["Our DFT code projects the states on free atoms' orbitals, made orthogonal by Löwdin's method, and our own script averages over energy, so counts and shares are approximate.", "A shell's centre is the mean energy of the middle 80% of its filled states, over all its element's atoms, and its marks are the means around their 10% and 90% points. Its count includes its share of the bonds, so a formally empty shell has one too.", "In our tests against measurement (in arXiv:1505.05245 and arXiv:2007.11150), r²SCAN put the d states of Zn and Cd 1.6 to 3.2 eV too high.", "Energies are from the Fermi level, and states are counted down to −12 eV, or −17 for Zn 3d. A shell may have gaps between its marks, so its centre is a mean and needn't be a level. Weight in a distant band can pull a mark far out, and the centre too.", "Densities of states are of both spins, and are converged to about 5%, except beside narrow peaks and in dips. Those at the Fermi level are averaged over about 0.1 eV, so beside a steep edge they take in its tail."], "caution": "Some of these results are doubtful; see the notes after them.", "structure": {"cell": {"a": 12.687, "b": 2.716, "c": 4.677}, "sites": [["Cu", "2e", 0.25, 0, 0.1648], ["Zn", "2f", 0.25, 0.5, 0.6691], ["Zn", "4i", 0.0841, 0, 0.8354], ["Zn", "4j", 0.0869, 0.5, 0.3302]], "relaxed_in": "r²SCAN", "starting_structure": "a calculated one from the Alexandria database"}, "values": {"filled_shells": {"Cu 3d": {"electrons_per_atom": 9.8, "centre_eV": -3.46, "lower_mark_eV": -4.4, "upper_mark_eV": -2.6}, "Zn 3d": {"electrons_per_atom": 10.0, "centre_eV": -8.06, "lower_mark_eV": -8.8, "upper_mark_eV": -7.4}}, "states_at_the_fermi_level_per_eV_per_atom": 0.17, "mean_states_per_eV_per_atom_in_ranges_from_the_fermi_level": {"−1.5 to 0 eV": 0.24, "−0.3 to 0 eV": 0.19, "0 to 0.3 eV": 0.17, "0 to 1.5 eV": 0.2}, "shares_at_the_fermi_level_percent": {"Cu 3d": 5, "Zn 3d": 2, "the rest": 93}, "states_at_the_fermi_level_per_eV_per_atom_of_its_element": {"Cu 3d": 0.048, "Zn 3d": 0.004}}, "ground_state": {"method": "r²SCAN", "program": "our DFT code", "energy_above_hull_meV_per_atom": 8, "magnetic_order": "none"}, "notes_on_the_results": {"notes": ["Within 1.5 eV of the Fermi level the density of states, per eV and atom and averaged over about 0.1 eV, is highest (0.31) at −1.45 eV. Within 1.5 eV of the Fermi level it is lowest (0.15) at +0.50 eV.", "The rest of the states lies in shells that aren't named, such as most elements' outer s, or in no orbital, as between the atoms. At the Fermi level it is so large that the named shells are a poor description. Most metals' empty p shells aren't projected on, so their neighbours' counts and shares take in part of that weight.", "The remaining notes are on the crystal's structure and ground state.", "Another structure of this formula, one from OQMD in space group P-62m, lies 8 meV per atom below the crystal."]}, "run_times": {"this_property": ["Our DFT code, r²SCAN single point with density of states (12 atoms, 312 k-points, 2,016-point k-mesh for the density of states): 35 s on 16 vCPUs (Intel Xeon)."]}}